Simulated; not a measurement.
{"formula": "AgAuIn2", "space_group": "Amm2", "property": "relaxed structure and formation energy", "method": {"name": "r²SCAN", "program": "dft", "known_error": "On alloys and other crystals with few anions or none in our tests, it missed measured formation enthalpies by 0.05 eV per atom and volumes by 1.5% on average. Its competing phases and elements may have used any of our builds. Put on one zero, their energies agreed within 0.13 meV per atom in nine of ten, but about one magnetic run in fifty ended in another state."}, "notes": ["The values with spin–orbit coupling rest on a further run, with no atom moved. All the others leave it out.", "The hull is built from a list of measured and predicted phases of these elements, in the same method. Most of those were relaxed by a learned potential and then loosely by DFT, which in a few left the potential's cell as it was.", "In our tests the cohesive energies of 22 transition metals missed by 0.4 eV per atom on average, and a compound carries its elements' errors in proportion.", "The states at the Fermi level are averaged over about 0.1 eV.", "A label such as In1 counts that element's sites, in the structure's order.", "The formation energy is relative to fcc Ag, fcc Au and tetragonal In.", "Our list of phases has no other structure of this formula, so none was compared."], "structure": {"cell": {"a": 4.395, "b": 3.614, "c": 10.628}, "sites": [["Ag", "2a", 0, 0, 0], ["Au", "2b", 0.5, 0, 0.1709], ["In", "2a", 0, 0, 0.7346], ["In", "2b", 0.5, 0, 0.4367]], "relaxed_in": "r²SCAN", "before_relaxation": {"source": "a calculated one from the Alexandria database", "space_group": "Pm", "cell": {"a": 3.615, "b": 4.413, "c": 5.691, "beta": 106.27}, "sites": [["Ag", "1a", 0, 0, 0], ["Au", "1b", 0.1837, 0.5, 0.3413], ["In", "1a", 0.7381, 0, 0.4726], ["In", "1b", 0.4447, 0.5, 0.8703]]}}, "values": {"formation_energy_eV_per_atom": -0.142, "energy_above_hull_meV_per_atom": 92, "cohesive_energy_eV_per_atom": 2.91, "band_gap_eV": 0.0, "states_at_fermi_level_per_eV_per_atom": 0.3, "unenhanced_sommerfeld_coefficient_mJ_per_K2_per_mol_of_atoms": 0.7, "density_g_per_cm3": 10.52, "volume_Å3_per_atom": 21.1, "magnetic_order": "none", "formation_energy_with_spin_orbit_eV_per_atom": -0.143, "band_gap_with_spin_orbit_eV": 0.0, "states_at_fermi_level_with_spin_orbit_per_eV_per_atom": 0.3, "dimensions_of_bonding": 3, "is_polar": true, "nearest_neighbours_Å": {"Ag–In": 2.82, "Au–In": 2.83}, "neighbours": {"Ag": "7 In (1 at 2.82, 4 at 2.92 and 2 at 3.08 Å) and 2 Au at 2.85 Å", "Au": "7 In (1 at 2.83, 4 at 2.92 and 2 at 3.08 Å) and 2 Ag at 2.85 Å", "In1": "3 Ag (1 at 2.82 and 2 at 3.08 Å), 4 Au at 2.92 Å and 6 In (4 at 3.56 and 2 at 3.61 Å)", "In2": "3 Au (1 at 2.83 and 2 at 3.08 Å), 4 Ag at 2.92 Å and 6 In (4 at 3.56 and 2 at 3.61 Å)"}, "shortest_distances_of_other_pairs_Å": {"Ag–Ag": 3.61, "Au–Au": 3.61}, "lowest_mixture_of_other_formulas": [{"formula": "AuIn2", "space_group": "Fm-3m", "share_of_atoms": 0.75, "formation_energy_eV_per_atom": -0.312, "structure_is_from": "the Materials Project"}, {"formula": "Ag", "share_of_atoms": 0.25}], "energy_above_that_mixture_meV_per_atom": 92}, "notes_on_the_results": {"notes": ["DFT reaches this structure both by itself and after a learned potential has taken the relaxation's first steps. No distortion of lower symmetry was looked for, except any that an order of spins or orbitals brings, so the crystal may be unstable against one.", "The crystal's relaxation began in space group Pm with 4 atoms in the primitive cell, and ended within 0.03 Å of the higher symmetry of space group Amm2.", "No lower state came from starting with parallel spins."]}, "run_times": {"relaxation_and_ground_state": ["The learned potential PET-MAD, first guess at the structure, which DFT may not use (4 atoms): 13 s on 4 vCPUs (AMD EPYC).", "r²SCAN single point, 5 runs (4 atoms): from 9 s (112 k-points, spin-polarised) to 18 s (400 k-points, spin-polarised, light settings) on 4 vCPUs (AMD EPYC), summing to 63 s.", "r²SCAN relaxation, 3 runs (4 atoms): from 15 s (480 k-points, 9 steps) to 39 s (2,520 k-points, 6 steps) on 16 vCPUs (AMD EPYC), summing to 72 s.", "r²SCAN relaxation (4 atoms, 162 k-points, 7 steps): 19 s on 4 vCPUs (AMD EPYC).", "r²SCAN single point with band energies (4 atoms, 528 k-points, bands at 685 k-points): 14 s on 16 vCPUs (AMD EPYC).", "r²SCAN single point with density of states (4 atoms, 1,728 k-points): 17 s on 16 vCPUs (AMD EPYC).", "r²SCAN+SOC single point with density of states (4 atoms, 1,728 k-points): 58 s on 16 vCPUs (AMD EPYC).", "Together these used 49 vCPU-minutes."]}}